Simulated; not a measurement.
{"formula": "Pu2BrCl8", "space_group": "P-1", "property": "refractive index and optical absorption", "method": {"name": "r²SCAN+rVV10 by independent particles, moved to HSE06's gap, without excitons, local fields, phonons or spin–orbit coupling", "program": "dft", "known_error": "In our test on PbTe, whose gap spin–orbit coupling nearly closes, this method falsely made it a solar cell of 28% efficiency."}, "notes": ["Spin–orbit coupling, which is left out, splits a partly filled f shell, and may change the gap and this spectrum markedly.", "The onsets share the error of HSE06's gap. We have no test on such magnets, and in our tests on four magnetic dioxides of actinides HSE06 missed the measured gap by 0.3 eV on average.", "The remaining notes are on the crystal's structure and ground state.", "A partly filled 5f shell has several states in r²SCAN, and a calculation can end in one that is up to 0.1 eV per atom above the lowest, with another gap and another ranking of the magnetic orders. An order of the 5f electrons can distort a crystal far more here than it really does: in our tests it strained a cubic one by 3.5%.", "r²SCAN puts the filled 5f levels of plutonium too high and the empty ones too low, so the real gap may be much wider than r²SCAN's, as it was by 1.5 to 2 eV in our tests of three dioxides.", "With spin–orbit coupling a gap in r²SCAN+rVV10 is usually too narrow, so it needn't be nearer the real one than the gap without.", "r²SCAN+rVV10 can choose the wrong magnetic order, or give one to a crystal that really has none."], "caution": "Some of these results are doubtful; see the notes after them.", "values": {"refractive_index_at_long_wavelengths": 2.27, "electronic_permittivity": 5.17, "refractive_index_at_589_nm": 2.37, "refractive_index_at_589_nm_by_polarisation": {"at 45° from c": 1.98, "at 53° from c": 2.19, "at 46° from b": 2.87}, "birefringence_at_long_wavelengths": 0.714, "birefringence_at_589_nm": 0.887, "abbe_number": null, "onset_of_direct_absorption_at_1_per_μm_eV": 1.64, "onset_above_band_gap_eV": 0.08, "onset_of_direct_absorption_at_10_per_μm_eV": 1.64, "direct_absorption_at_589_nm_per_μm": 5.4, "efficiency_of_an_ideal_solar_cell_0.5_μm_thick_by_direct_absorption_percent": 28.3}, "structure": {"cell": {"a": 5.907, "b": 7.115, "c": 8.476, "alpha": 114.11, "beta": 92.56, "gamma": 100.58}, "sites": [["Pu", "2i", 0.0013, 0.4584, 0.2412], ["Br", "1a", 0, 0, 0], ["Cl", "2i", 0.1312, 0.2949, 0.4561], ["Cl", "2i", 0.195, 0.3502, 0.9243], ["Cl", "2i", 0.3475, 0.7573, 0.33], ["Cl", "2i", 0.4112, 0.745, 0.8027]], "relaxed_in": "r²SCAN+rVV10", "starting_structure": "a calculated one from the Alexandria database"}, "ground_state": {"method": "r²SCAN+rVV10", "program": "dft", "energy_above_hull_meV_per_atom": 157, "magnetic_order": "antiferromagnetic"}, "notes_on_the_results": {"notes": ["Spin–orbit coupling takes much of r²SCAN+rVV10's gap, so this spectrum, which lacks it, may be far from the real one.", "Every transition is moved up by 0.90 eV, which makes the least direct gap 1.64 eV, as in HSE06. The band gap in HSE06 is 1.57 eV, and without phonons nothing is absorbed between the two.", "The transition across r²SCAN+rVV10's least direct gap is weak: its Kane energy 2|p|²/m is 0.16 eV, as a mean over polarisations. No transition at that point up to 3.0 eV higher has a mean Kane energy of 1 eV. But absorption is strong just above that gap, so the transition across the least direct gap doesn't describe the edge.", "Some polarisation reaches 1 per μm at 1.64 eV, and at 1.85 eV all of them do, a spread of 0.20 eV. The first polarisation lies at 16° from b and the last at 33° from a, 79° apart.", "Up to 9 eV, the mean ε₂, smoothed by 0.1 eV, has peaks of 3.5 at 2.4 eV, 2.4 at 4.2 eV and 2.7 at 6.4 eV.", "Light of 589 nm lies above the direct gap, so the index there is the real part of a complex one, which we haven't tested and which can change fast with the wavelength. The mean index rises by 0.2047 from 656 to 486 nm, for an Abbe number of 6.8, which doesn't count, since the crystal absorbs at or near those wavelengths.", "Sunlight (AM1.5G) offers 26.7 mA/cm² above the band gap of 1.57 eV, of which a film 500 nm thick on a mirror, with no reflection at its front, absorbs 24.3 by direct transitions. With only the radiative loss of a perfect absorber with that gap, a film's efficiency would be 28.3%. That is as uncertain as the absorption near the edge.", "The shift exceeds the gap that it corrects, so the strength of the absorption near the edge is uncertain. Where that absorption is strong, the index is uncertain too, even at long wavelengths. In a magnet one shift for all transitions is crude, and those within an ion's own shell, which colour many such crystals, are missing. Local fields would lower the index and the absorption most for light polarised perpendicular to its layers. In our tests on four layered semiconductors, that index less the one within the layers was 0.2 to 0.6 too high, so a large birefringence may be half the real one, and a small one many times too small or of the wrong sign. With Pu, spin–orbit coupling could lower the edge by anything from almost nothing to about 1.2 eV, and no value from this spectrum is corrected for that. If p, d or f levels of Pu form a band edge, spin–orbit coupling mixes them, which can brighten a weak or forbidden transition, though not one that parity forbids, and can shrink the spread between polarisations. r²SCAN+rVV10 misplaces the f levels of Pu, so the transitions from or to them are unreliable.", "The remaining notes are on the crystal's structure and ground state.", "The crystal's relaxation began in space group C2/m with 11 atoms in the primitive cell, and didn't keep that symmetry.", "The ground state's moments on plutonium are the spins alone, without the orbital moments that spin–orbit coupling brings. The real moments on plutonium, and their order, may be quite different, or they may vanish.", "Against the structure on which the magnetic orders were first compared, the lowest one's relaxation strains the crystal by up to 11.2% and shifts atoms by up to 0.59 Å."]}, "run_times": {"this_property": ["HSE06 single point with band energies, 2 runs (22 atoms, 12 k-points, bands at 9 k-points, spin-polarised): 15 to 17 min each on 32 vCPUs (Intel Xeon).", "PBEsol+U single point, 2 runs (22 atoms, 6 k-points, spin-polarised): 39 s to 2.0 min each on 4 vCPUs (Intel Xeon).", "PBEsol+U search for the lowest filling of the orbitals (22 atoms, 6 k-points, spin-polarised, light settings): 4.7 min on 4 vCPUs (Intel Xeon).", "r²SCAN+rVV10 single point with independent-particle optics, 2 runs (22 atoms, 144 k-points, spin-polarised): 2.8 min (1 k-point for the optics, 83 empty bands) and 63 min (160 empty bands, k·p interpolation between the k-points) on 16 vCPUs.", "Together these used 35 vCPU-hours."]}}